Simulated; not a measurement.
{"formula": "La3AlCrSe7", "space_group": "P1", "property": "band gap", "method": {"name": "HSE06, without phonons or spin–orbit coupling", "program": "dft", "known_error": "In our tests on 44 magnetic insulators of 3d metals, HSE06 missed the measured gap, mostly an edge of absorption, by 0.7 eV on average, and was usually too wide."}, "notes": ["Whether the gap is direct is judged in the zone of the magnetic cell, which is twice as large as the crystal's primitive cell and folds its bands.", "HSE06 can open a false gap in a magnetic chalcogenide, pnictide or intermetallic compound of V, Cr, Fe, Co or Ni that is really a metal, or make a real gap far too wide: in one of our tests three times the measured one.", "The remaining notes are on the crystal's structure and ground state.", "r²SCAN+rVV10 can choose the wrong magnetic order, or give one to a crystal that really has none."], "caution": "The crystal's structure or ground state is in some doubt; see the notes after the results.", "values": {"band_gap_eV": 1.76, "gap_type": "indirect", "least_direct_gap_eV": 1.83}, "structure": {"cell": {"a": 6.337, "b": 10.546, "c": 10.553, "alpha": 119.78, "beta": 90.26, "gamma": 90.37}, "sites": [["La", "1a", 0, 0, 0], ["La", "1a", 0, 0.9189, 0.5191], ["La", "1a", 0.0013, 0.521, 0.6042], ["La", "1a", 0.4968, 0.3763, 0.2295], ["La", "1a", 0.4996, 0.7721, 0.1458], ["La", "1a", 0.5015, 0.2922, 0.7494], ["Al", "1a", 0.4161, 0.8149, 0.7072], ["Al", "1a", 0.915, 0.4822, 0.042], ["Cr", "1a", 0.2889, 0.1483, 0.3767], ["Cr", "1a", 0.7908, 0.1494, 0.3763], ["Se", "1a", 0.0209, 0.2403, 0.6146], ["Se", "1a", 0.0426, 0.2878, 0.2833], ["Se", "1a", 0.0593, 0.9105, 0.2322], ["Se", "1a", 0.2723, 0.6677, 0.4683], ["Se", "1a", 0.2741, 0.0535, 0.7996], ["Se", "1a", 0.2739, 0.7249, 0.8562], ["Se", "1a", 0.2847, 0.4789, 0.0397], ["Se", "1a", 0.522, 0.385, 0.5203], ["Se", "1a", 0.5418, 0.0063, 0.4662], ["Se", "1a", 0.5584, 0.0547, 0.1413], ["Se", "1a", 0.7712, 0.2438, 0.954], ["Se", "1a", 0.7729, 0.5751, 0.8951], ["Se", "1a", 0.7738, 0.6281, 0.2805], ["Se", "1a", 0.7858, 0.8127, 0.7065]], "relaxed_in": "r²SCAN+rVV10", "starting_structure": "a guess, made by putting other elements into another crystal's structure, and relaxing or resizing it with learned potentials"}, "ground_state": {"method": "r²SCAN+rVV10", "program": "dft", "energy_above_hull_meV_per_atom": 0, "band_gap_eV": 0.52, "magnetic_order": "antiferromagnetic", "kind_of_order_is_decided_in_this_method": false}, "notes_on_the_results": {"notes": ["The remaining notes are on the crystal's structure and ground state.", "The crystal's relaxation began in space group P6_3 with 24 atoms in the primitive cell, and didn't keep that symmetry.", "The magnetic order is undecided, since the lowest states are too close to rank with confidence.", "The gap depends on the order: in r²SCAN+rVV10 and on the same k-points, another state, with a net moment of 4.0 μB per formula unit, has a gap that is 0.33 eV narrower.", "Against the structure on which the magnetic orders were first compared, the lowest one's relaxation shifts atoms by up to 0.13 Å."]}, "run_times": {"this_property": ["HSE06 single point with band energies (48 atoms, 4 k-points, bands at 3 k-points, spin-polarised): 2.7 min on 32 vCPUs (AMD EPYC)."]}}